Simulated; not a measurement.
{"formula": "Na2CaZn2S4", "space_group": "C2/m", "property": "refractive index and optical absorption", "method": {"name": "r²SCAN by independent particles, moved to HSE06's gap, without excitons, local fields, phonons or spin–orbit coupling", "program": "dft", "known_error": "In our tests on 54 crystals with direct gaps over 1.2 eV, it missed the refractive index measured below the gap by 3% on average, while Abbe numbers were about a quarter too high, and absorption near the edge was often only half the measured."}, "notes": ["The onsets share the error of HSE06's gap. In our tests on 150 semiconductors to which it gave 1 to 4 eV, HSE06 missed the measured gap by 0.3 eV on average, and was up to about 1 eV too narrow in ionic ones.", "The remaining notes are on the crystal's structure and ground state.", "The gap in r²SCAN is typically 20 to 30% too narrow, by our tests."], "values": {"refractive_index_at_long_wavelengths": 2.09, "electronic_permittivity": 4.35, "refractive_index_at_589_nm": 2.17, "refractive_index_at_589_nm_by_polarisation": {"at 19° from c": 2.12, "along b": 2.18, "at 50° from a": 2.2}, "birefringence_at_long_wavelengths": 0.065, "birefringence_at_589_nm": 0.075, "abbe_number": 19, "onset_of_direct_absorption_at_1_per_μm_eV": 3.48, "onset_above_band_gap_eV": 0.17, "onset_of_direct_absorption_at_10_per_μm_eV": 4.59, "direct_absorption_at_589_nm_per_μm": 0, "efficiency_of_an_ideal_solar_cell_0.5_μm_thick_by_direct_absorption_percent": 1.2}, "structure": {"cell": {"a": 15.236, "b": 3.866, "c": 7.874, "beta": 121.15}, "sites": [["Na", "4i", 0.1188, 0, 0.6855], ["Ca", "2a", 0, 0, 0], ["Zn", "4i", 0.3324, 0, 0.6293], ["S", "4i", 0.2244, 0, 0.272], ["S", "4i", 0.4975, 0, 0.2531]], "relaxed_in": "r²SCAN", "starting_structure": "a calculated one from the Alexandria database"}, "ground_state": {"method": "r²SCAN", "program": "dft", "energy_above_hull_meV_per_atom": 62, "magnetic_order": "none"}, "notes_on_the_results": {"notes": ["Every transition is moved up by 0.54 eV, which makes the least direct gap 3.43 eV, as in HSE06. The band gap in HSE06 is 3.31 eV, and without phonons nothing is absorbed between the two.", "The transition across r²SCAN's least direct gap, at Γ, is allowed: its Kane energy 2|p|²/m is 3.24 eV, as a mean over polarisations. That is summed over the 2 transitions within about 0.03 eV of the lowest.", "Some polarisation reaches 1 per μm at 3.45 eV, and at 3.81 eV all of them do, a spread of 0.36 eV. The first polarisation lies nearly perpendicular to the ab plane and the last at 9° from a, 90° apart.", "Up to 10 eV, the mean ε₂, smoothed by 0.1 eV, has a peak of 8.5 at 6.3 eV."]}, "run_times": {"this_property": ["HSE06 single point with band energies (9 atoms, 54 k-points, bands at 4 k-points): 6 s on 16 vCPUs (AMD EPYC).", "r²SCAN single point with independent-particle optics (9 atoms, 96 k-points, 48-point k-mesh for the optics, 81 bands, k·p interpolation between the k-points): 62 s on 4 vCPUs (Intel Xeon).", "r²SCAN single point with independent-particle optics (9 atoms, 96 k-points, 1 k-point for the optics, 23 empty bands): 19 s on 4 vCPUs (Intel Xeon).", "Together these used 7.0 vCPU-minutes."]}}